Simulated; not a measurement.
{"material": "amorphous Ta₄₀Hf₂₈Al₁₆Zr₁₆ oxide", "nominal_atomic_percent": {"Al": 5.13, "Hf": 8.97, "O": 67.95, "Ta": 12.82, "Zr": 5.13}, "how_its_cells_were_made": "The learned potential PET-MAD-S 1.6 cooled 6 melts of about 100 atoms (starting temperature 4500 K) at 98 to 99 K/ps, with its pressure corrected to DFT's, to 45% of their starting temperature, and then to 300 K in a few ps. VASP, in r²SCAN+rVV10 without spin, then relaxed each glass's atoms and volume at 0 K. Springs kept the hot anions from pairing. So fast a quench leaves more disorder than a real glass has, and the composition may really crystallise or unmix.", "cell": "Number 6 of 6. One cell's values scatter about the glass's.", "atoms_in_the_cell": {"Al": 5, "Hf": 9, "O": 68, "Ta": 13, "Zr": 5}, "structure": {"method": "A learned potential's quench, last relaxed in r²SCAN+rVV10 by our DFT code.", "cubic_cell_side_angstrom": 10.638, "positions_angstrom": {"Al": [[3.3, 8.67, 4.03], [10.35, 5.83, 8.41], [2.89, 9.25, 6.82], [9.37, 2.95, 8.15], [1.55, 3.68, 1.81]], "Hf": [[3.13, 1.94, 9.74], [7.74, 8.18, 6.65], [5.43, 5.81, 9.22], [9.73, 1.21, 2.66], [10.26, 5.98, 2.21], [5.62, 10.39, 5.16], [9.62, 4.01, 5.37], [6.24, 2.56, 9.66], [6.63, 4.9, 6.46]], "O": [[7.05, 8.83, 4.88], [9.59, 1.04, 8.32], [9.3, 9.67, 6.49], [9.16, 2.64, 3.96], [9.44, 6.42, 0.35], [3.1, 3.67, 2.97], [6.13, 7.79, 9.74], [2.76, 6.9, 4.2], [8.25, 2.8, 9.57], [6.03, 10.14, 2.97], [4.86, 4.11, 10.21], [3.73, 9.03, 8.4], [5.71, 6.14, 4.86], [6.14, 9.68, 7.11], [10.27, 9.27, 9.78], [1.58, 5.53, 1.68], [7.39, 5.65, 10.06], [8.16, 8.98, 0.62], [7.81, 1.49, 2.2], [4.09, 8.96, 5.57], [9.95, 4.33, 9.22], [0.15, 5.35, 6.75], [9.01, 7.42, 3.17], [10.34, 2.48, 6.59], [2.06, 7.62, 6.91], [0.77, 7.78, 2.28], [8.17, 6.4, 5.48], [8.35, 5.05, 2.32], [3.91, 0.04, 3.77], [4.16, 5.79, 2.09], [2.17, 2.1, 5.16], [1.54, 10.4, 6.93], [2.57, 3.24, 0.47], [9.85, 0.82, 0.55], [1.17, 6.4, 9.1], [7.05, 0.54, 9.79], [6.8, 1.43, 4.92], [1.72, 0.63, 9.66], [6.52, 6.61, 7.5], [5.92, 4.35, 3.09], [0.18, 5.24, 4.15], [3.87, 6.08, 8.02], [10.28, 4.0, 1.26], [3.66, 8.49, 2.33], [6.02, 3.96, 8.14], [4.96, 3.8, 5.61], [2.6, 4.78, 5.64], [7.82, 9.16, 8.73], [2.18, 8.32, 0.01], [7.62, 4.2, 4.71], [4.86, 0.95, 8.83], [1.76, 9.45, 4.28], [4.81, 1.81, 0.46], [9.09, 7.06, 8.3], [0.89, 2.24, 2.59], [2.88, 2.88, 8.02], [3.83, 6.61, 10.43], [9.03, 9.96, 3.31], [6.5, 7.17, 2.45], [8.41, 3.99, 7.04], [4.42, 1.11, 6.24], [5.3, 2.0, 2.75], [0.12, 7.71, 5.13], [5.08, 9.85, 0.31], [2.8, 0.48, 1.53], [0.59, 10.33, 2.33], [6.96, 3.47, 0.79], [0.04, 0.53, 4.63]], "Ta": [[10.6, 8.86, 3.65], [2.87, 7.01, 1.46], [1.36, 6.28, 5.58], [7.33, 6.03, 3.69], [3.51, 2.7, 6.28], [4.68, 0.3, 1.8], [2.75, 7.29, 8.89], [8.12, 7.52, 9.92], [8.63, 4.33, 0.25], [10.51, 0.43, 6.52], [5.74, 9.83, 9.05], [7.05, 2.61, 3.52], [8.95, 10.62, 9.79]], "Zr": [[7.47, 8.89, 2.56], [1.14, 10.01, 0.38], [4.64, 3.67, 1.56], [4.05, 5.16, 4.17], [2.02, 0.84, 3.6]]}}, "density": {"method": "The volume that VASP's r²SCAN+rVV10 gave after the learned potential's quench.", "known_error": "It was 4% from the measured density (root mean square) in 45 oxide glasses and dense films.", "g_per_cm3": 7.78}, "thermal_conductivity": {"method": "Calculated by the harmonic theory of Allen and Feldman, in r²SCAN+rVV10 without spin, by our plane-wave PAW DFT code. That relaxed the cell's atoms again at its volume, to 0.003 eV/Å, and found its force constants by perturbation theory, at 500 eV and Γ. They were interpolated to 4×4×4 wavevectors, with the long-ranged forces of the Born charges. A mode's diffusivity sums its couplings to the others by the heat flux, and we gave that sum's delta function a Gaussian's standard deviation of 1.2 meV, which is four spacings of the lower half of the modes. The modes have Bose–Einstein statistics, and the structure is frozen at every temperature. Anharmonicity, the long free paths of sound waves, any electrons' heat and a film's interfaces are left out.", "known_error": "It usually reads low, and it failed its check on films. For about 55 bulk oxide glasses at room temperature, it gave a median 0.8 of the measured value, and 0.65 to 1.1 for eight in ten. About a quarter of those were measured as diffusivities, which we multiplied by our own heat capacities. For 19 oxide and nitride films the median was 0.8 too, but that range was 0.5 to 1.6, and it predicted the changes between one laboratory's films no better than assuming none. In–Zn and In–Ga–Zn oxides read 0.45 to 0.75, and no oxide of Hf or Zr could be checked. Other temperatures are nearly unchecked, and the cold values can be much lower still, as Si₃N₄'s was at 100 K.", "at_300_k_w_per_m_k": 0.806, "along_x_y_and_z_at_300_k_w_per_m_k": [0.793, 0.814, 0.812], "by_temperature_w_per_m_k": {"100 K": 0.377, "150 K": 0.532, "200 K": 0.651, "250 K": 0.741, "300 K": 0.806, "400 K": 0.891, "500 K": 0.94, "600 K": 0.969}}, "dielectric_response": {"method": "Perturbation theory in r²SCAN+rVV10 by our DFT code, on a shifted 2×2×2 mesh, with the ions' part from the harmonic modes at Γ. One soft mode can dominate that part in a cell.", "known_error": "These weren't themselves checked against measurements. In 356 oxide cells both constants were a median 2% above those of a method in VASP, whose static constant erred by about 25% against measured oxides. That one was 1.6 to 1.8 times too high for five of nine films with much La or Zr, and only 0.4 to 0.6 of the four highest measured constants, those of Nb₂O₅, SrTa₂O₆, LaLuO₃ and a bismuth borate.", "electronic_dielectric_constant": 4.4, "static_dielectric_constant": 18.5, "mean_born_charges_e": {"Al": 3.24, "Hf": 5.11, "O": -2.4, "Ta": 5.83, "Zr": 5.04}}, "run_times": ["r²SCAN+rVV10 relaxation, perturbation theory with a field and Allen–Feldman sums in our DFT code (100 atoms): 585 s on 16 vCPUs (AMD EPYC)."]}